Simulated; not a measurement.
{"series": "Capture at the levels of Hf_Al–S_N in wurtzite AlN", "what_changes": "the charge", "about": "These values are gathered from the members' own records, and the series may have further members that aren't given here. A pair of members is compared in the methods that have both. The methods disagree on it if two put it in opposite orders, each by more than any stated margin, and it's otherwise too close to tell if one is within that margin. Signs are counted likewise. A percentage is null where the mean size is within the margin. Agreement between methods doesn't show that they're right.", "quantities": [{"quantity": "the level above the valence band, in eV", "methods_and_checks": ["DFT, in supercells of 120 to 224 sites, with the screened hybrid HSE06, r²SCAN with 1/ε∞ of exact exchange (DD-r²SCAN), the middle-range hybrid HISS and plain r²SCAN. Each has its own band edges and its own curves, along the line between the two charges' minima. A small v is a vacancy. HSE06's levels passed their lab check, missing 55 measured ones, mostly in Si, Ge and GaN, by 0.13 eV on average (10% of the gap), while HISS's and r²SCAN's failed it. HSE06's differences within a host missed by 0.14 eV, nearly their own mean size, its only three in oxides were about 0.4 eV too shallow, and no gate oxide or silicon nitride was checked."], "members": [{"member": "(+2/+1)", "note": "Its own record has further notes.", "HSE06": 3.81, "DD-r²SCAN": 4.33, "HISS": 4.33, "r²SCAN": 3.27}, {"member": "(+1/0)", "HSE06": 4.6, "DD-r²SCAN": 5.19, "HISS": 5.21, "r²SCAN": 4.06}], "agreement": {"margin": 0.03, "all methods": {"on_each_member's_sign": {"disagree": 0}, "on_each_pair's_order": {"disagree": 0}}, "DD-r²SCAN against HSE06": {"on_each_member's_sign": {"disagree": 0}, "on_each_pair's_order": {"disagree": 0}, "mean_difference": 0.555, "mean_absolute_difference_as_percent_of_the_mean_size": 13.2, "mean_absolute_difference_in_changes_between_members_as_percent_of_their_mean_size": 8.9}, "HISS against HSE06": {"on_each_member's_sign": {"disagree": 0}, "on_each_pair's_order": {"disagree": 0}, "mean_difference": 0.565, "mean_absolute_difference_as_percent_of_the_mean_size": 13.4, "mean_absolute_difference_in_changes_between_members_as_percent_of_their_mean_size": 11.4}, "r²SCAN against HSE06": {"on_each_member's_sign": {"disagree": 0}, "on_each_pair's_order": {"disagree": 0}, "mean_difference": -0.54, "mean_absolute_difference_as_percent_of_the_mean_size": 12.8, "mean_absolute_difference_in_changes_between_members_as_percent_of_their_mean_size": 0.0}}}, {"quantity": "the mean of the two charges' relaxation energies, in eV", "methods_and_checks": ["DFT, in supercells of 120 to 224 sites, with the screened hybrid HSE06, r²SCAN with 1/ε∞ of exact exchange (DD-r²SCAN), the middle-range hybrid HISS and plain r²SCAN. Each has its own band edges and its own curves, along the line between the two charges' minima. A small v is a vacancy. These missed their lab check: 20 in HSE06, mostly in GaN, were too large by 0.17 eV on average (53% of their mean), as an offset and not a factor, though changes within a host were good to 28%."], "members": [{"member": "(+2/+1)", "note": "Its own record has further notes.", "HSE06": 0.61, "DD-r²SCAN": 0.65, "HISS": 0.66}, {"member": "(+1/0)", "HSE06": 0.55, "DD-r²SCAN": 0.58, "HISS": 0.59, "r²SCAN": 0.54}]}, {"quantity": "the classical barrier to capturing an electron, in eV, where the level is in the gap and the curves give one under 2.5", "methods_and_checks": ["DFT, in supercells of 120 to 224 sites, with the screened hybrid HSE06, r²SCAN with 1/ε∞ of exact exchange (DD-r²SCAN), the middle-range hybrid HISS and plain r²SCAN. Each has its own band edges and its own curves, along the line between the two charges' minima. A small v is a vacancy. These missed their lab check: half of 16 in HSE06 were 0.12 to 2.3 eV where the measured activation energy is under 0.09, so a high one doesn't show that the real capture is slow."], "members": [{"member": "(+2/+1)", "note": "Its own record has further notes. HSE06's, DD-r²SCAN's, HISS's and r²SCAN's rest on an extended curve."}, {"member": "(+1/0)", "r²SCAN": 0.05}]}]}